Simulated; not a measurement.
{"formula": "MgCdTe2", "space_group": "P-4m2", "property": "large polarons", "method": {"name": "r²SCAN+rVV10, by Fröhlich's model and Feynman's solution of it, from the band masses, the Born charges and the vibrations at Γ, with the response to a field in r²SCAN", "program": "dft", "known_error": "In our tests on six simple semiconductors and halides, the electrons' coupling lay within 20% of the value that follows from measurements in five (listed by Devreese, arXiv:cond-mat/0004497) and was half of it in CuCl (whose measured phonon we took from memory), and holes, edges of d or f bands and compounds of Pb, Bi or Po weren't tested."}, "notes": ["Spin–orbit coupling is left out. Where an edge is made of the levels of Te, other than s levels, it can change that carrier's mass severalfold, and the other values change with the mass.", "Masses are in electron masses, at the polar phonons' energy from each band edge, and α is the Fröhlich coupling. The model leaves out short-range forces, which can trap a carrier whatever its α.", "The remaining notes are on the crystal's structure and ground state.", "The gap in r²SCAN+rVV10 is typically 20 to 30% too narrow, by our tests.", "With spin–orbit coupling a gap in r²SCAN+rVV10 is usually too narrow, so it needn't be nearer the real one than the gap without."], "values": {"electron_frohlich_coupling": 0.47, "electron_polaron_binding_meV": 12, "electron_polaron_mass_m_e": 0.17, "hole_frohlich_coupling": 0.971, "hole_polaron_binding_meV": 24, "hole_polaron_mass_m_e": 0.85, "mean_longitudinal_polar_phonon_meV": 25}, "structure": {"cell": {"a": 4.589, "c": 6.454}, "sites": [["Mg", "1a", 0, 0, 0], ["Cd", "1c", 0.5, 0.5, 0.5], ["Te", "2g", 0, 0.5, 0.2445]], "relaxed_in": "r²SCAN+rVV10", "starting_structure": "a calculated one from the Materials Project"}, "ground_state": {"method": "r²SCAN+rVV10", "program": "dft", "energy_above_hull_meV_per_atom": 3, "magnetic_order": "none"}, "notes_on_the_results": {"notes": ["ε∞ is 6.05 and ε₀ is 8.66, and 1/ε∞ − 1/ε₀, as a mean over directions, is 0.0498. The longitudinal polar modes that screen most lie between 19 and 35 meV.", "Electrons, at Γ: the conductivity mass is 0.16, and α uses ⟨√m⟩² = 0.15. Summed over the polar modes, α is 0.47, and with a mean phonon of 25 meV the length √(ħ/2mω) is 31.6 Å. The polaron is bound by 11.7 meV, and its mass is 0.17.", "Holes, at Γ: the conductivity mass is 0.70, and α uses ⟨√m⟩² = 0.66, over 2 bands. Summed over the polar modes, α is 0.97, and with a mean phonon of 25 meV the length √(ħ/2mω) is 15.3 Å. The polaron is bound by 24.3 meV, and its mass is 0.85. With the band's anisotropy, the coupling adds to the polaron's mass, to first order, as α = 1.10 would in a round band. By direction and band, the masses run from about 0.13 to 3.4 or more, so one mass stands for them only roughly. The band is no ellipsoid, and by a rough estimate its warping could change the polaron's mass by a tenth to a fifth.", "Each band within 0.12 eV of an edge is calculated out to 0.4 Å⁻¹ from it, and interpolated smoothly between the calculated directions. The conductivity mass is from the carriers' mean squared speed in those bands, by Boltzmann's weights. Their kT is set to two fifths of the phonons' energy, so that a parabolic band's current would be carried at that energy.", "For the coupling and the range of masses, a band is taken as a parabola in each direction, which understates α and the polaron's mass where it flattens further out. Where it doesn't reach the phonons' energy, the parabola is fitted where it comes nearest to that, and is rough. In the coupling, a split-off band counts by its Boltzmann factor at 300 K, or is left out if it's over 0.04 eV away and flat in some direction. A polaron's mass is the conductivity mass times the factor that Feynman's whole solution gives for the ellipsoid that best fits its band."]}, "run_times": {"this_property": ["r²SCAN+rVV10 finite-difference Γ-point phonons with their ground state (4 atoms, 108 k-points): 36 s on 4 vCPUs (AMD EPYC).", "r²SCAN DFPT permittivity and Born charges with their ground state (4 atoms, 108 k-points, 108-point k-mesh for the density and further k-points of its own for the field's response): 43 s on 4 vCPUs (Intel Xeon 6975P-C).", "r²SCAN+rVV10 single point with band energies (4 atoms, 64 k-points, bands at 49 k-points): 10 s on 4 vCPUs (AMD EPYC).", "Together these used 5.9 vCPU-minutes."]}}